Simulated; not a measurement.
{"molecule": "TaCl4(NiPr2)", "what": "How tetrachloro(diisopropylamido)tantalum ionises, takes up an electron and breaks into ions, in the gas", "formula": "C6H14Cl4NTa", "ligands": {"NiPr2": "diisopropylamido"}, "about": "Each species is calculated as one molecule in vacuum, in its lowest form found. Molecules are chosen to fill series, and some have never been made.", "series": ["The ions of TaCl4X, in the gas", "Ions by the loss of Cl from TaCl4X, in the gas", "Ions by the loss of X from TaCl4X, in the gas"], "method": {"program": "PySCF 2.15.1, with density fitting. Our own code converges most of its orbitals, by direct minimisation, moves the atoms, and does some of its sums in a faster order.", "structures": "Relaxed in ωB97X-D3(BJ) and def2-TZVP (def2-SVP on C and H past 12 atoms), with core potentials beyond Kr, and with diffuse s and p functions for an anion. Differences of its forces gave the harmonic vibrations. Hirshfeld's charges and spins rest on spherical, spin-restricted Hartree–Fock atoms in their ground configurations, with fractional fillings.", "search": "A neutral's shapes, conformers and spins were searched with the learned potential OrbMol-v2, and then with DFT. Each ion was relaxed in its likely spins, first in def2-SVP, from the neutral's structure, from forms that the potential proposed and, with up to 8 atoms, from stretched and bent ones. NiPr2⁺ also started with a hydrogen moved on to the radical's N, O or S. An ion is given in the lowest form that any start reached, even if its bonds changed. Other isomers weren't searched for, and may lie lower.", "energies": "Differences of single points on those structures, with all electrons and scalar relativity (X2C), in x2c-TZVPPall with diffuse s, p and d functions (on H, x2c-TZVPall with a diffuse s). Each electronic state is the lowest found in ωB97X-D3(BJ), and the other methods start from it. Open shells are unrestricted, and so is a singlet where that was found to lower it. The main method is ωB97M-V, whose VV10 term is added after convergence, and B2GP-PLYP is a double hybrid. Each species has the spin that is lowest in ωB97M-V, unless all three other functionals put another lower. PBE0, and r²SCAN more so, tend to spread a hole or an extra electron too widely, which makes such ions too stable. An anion counts only if it holds its electron, in ωB97M-V and at its own structure, since the energy of one that doesn't depends on the basis.", "shared_terms": "Every method's value includes the same spin–orbit shift, from two-component X2C with Boettger's screening, in a split-valence basis, with 30% exact and 70% non-collinear Slater exchange, whose spin part is scaled where a transition metal's spin would otherwise change. In tests that scaling itself lowered a state by up to 0.14 eV (2% of an ionisation energy), and which states had it isn't recorded. The shift can also miss much of a degenerate level's lowering, which matters most in small radicals of heavy metals. Adiabatic values and thresholds are for 0 K, with the same unscaled zero-point energies. Vertical ones have none. An affinity is positive where the anion lies below the neutral.", "neutrals_whose_search_was_refined_in_PBE0-D3(BJ)_in_dft": ["TaCl4(NiPr2)", "TaCl4", "NiPr2"]}, "checks_against_measurements": ["On 24 measured vertical ionisation energies of transition metals' compounds (d⁰ and d¹⁰ halides and oxides, metallocenes and two carbonyls), ωB97M-V is off by a mean of 0.22 eV (2.3%), which passes the limit of 5% that was set beforehand, as do its trends. It had no case like this one, so this counts as unchecked.", "On 23 measured adiabatic ionisation energies of transition metals' compounds (small oxides, carbonyls, Cp compounds and three monofluorides), ωB97M-V is off by a mean of 0.22 eV (2.9%), which passes the limit of 5% that was set beforehand, as do its trends. It had no case like this one, so this counts as unchecked.", "On 36 measured adiabatic electron affinities of transition metals' compounds (mostly oxides and carbonyls, with only two halides), ωB97M-V is off by a mean of 0.20 eV (9.8%), which passes the limit of 12% that was set beforehand, as do its trends. It had no case like this one, so this counts as unchecked.", "On 14 measured vertical detachment energies (two thirds of them of metal halides' closed-shell anions), ωB97M-V is off by a mean of 0.13 eV (2.7%), but that is too few to judge. It gave no value for 1 more. Its mean signed error is -2.0%, and its largest is 0.22 eV. Its differences between related molecules are 17% off, and 5 of the 5 that are clearly not zero have the right sign. The other methods' mean errors are PBE0-D3(BJ) 11.1% on 14, r²SCAN-D4 15.0% on 14, B2GP-PLYP-D3(BJ) 5.4% on 14, CCSD(T) 1.2% on 14.", "On 16 measured thresholds of dissociative ionisation (of halomethanes, three hydrides and three carbonyls), ωB97M-V is off by a mean of 0.25 eV (2.1%), which passes the limit of 3% that was set beforehand, as do its trends. It had no case like this one, so this counts as unchecked.", "Vertical affinities and the other thresholds have no check of their own."], "check_of_the_search": "120 of these molecules, of up to 25 atoms, were drawn at random and calculated again from other starts, with twice the search. Of 63 main-group ones, 59 kept their ionisation energies and adiabatic affinity within 0.05 eV (about 0.5% of an ionisation energy), and in 1 a value changed by over 0.2 eV or only one search found the ion. Of 57 with a transition metal, 54 kept their ionisation energies and adiabatic affinity within 0.05 eV (about 0.5% of an ionisation energy), and in none a value changed by over 0.2 eV or only one search found the ion.", "check_in_a_second_code": "Psi4 1.11 repeated ωB97M-V's single points for 56 small molecules drawn at random, from its own first guess and with no search for the electronic state. Of 99 adiabatic ionisation energies and affinities, 88 agree within 0.02 eV (about 0.2% of an ionisation energy, or 1% of an affinity), and 9 differ by over 0.1 eV. In 8 of those Psi4's total energies are the higher, as they would be if it stopped in a higher state. The median difference is 0.3 meV. ", "doubts": ["Some of these results are doubtful; see the notes after them."], "ionisation": {"vertical_ionisation_energy": {"eV": {"ωB97M-V": 9.19, "PBE0-D3(BJ)": 8.92, "r²SCAN-D4": 8.73, "B2GP-PLYP-D3(BJ)": 9.2}, "agreement": "They agree on its sign, and span 0.47 eV (5% of ωB97M-V's).", "of_which_eV": {"spin–orbit": 0.0}}, "adiabatic_ionisation_energy": {"eV": {"ωB97M-V": 8.24, "PBE0-D3(BJ)": 8.08, "r²SCAN-D4": 7.97, "B2GP-PLYP-D3(BJ)": 8.3}, "agreement": "They agree on its sign, and span 0.33 eV (4% of ωB97M-V's).", "of_which_eV": {"zero-point": -0.01, "spin–orbit": 0.01}}, "the_ion's_relaxation_from_the_neutral's_structure_in_ωB97M-V_eV": -0.96, "the_orbital_that_is_emptied_in_ωB97M-V": {"percent_on": {"N 2p": 51, "Cl 3p": 22, "C 2p": 15, "Ta 5d": 8}, "rms_radius_Å": 2.1, "without_that_electron_it_is_a": "doublet"}}, "attachment": {"vertical_electron_affinity": {"eV": {"ωB97M-V": 1.78, "PBE0-D3(BJ)": 1.59, "r²SCAN-D4": 1.45, "B2GP-PLYP-D3(BJ)": 1.49}, "agreement": "They agree on its sign, and span 0.33 eV (19% of ωB97M-V's).", "of_which_eV": {"spin–orbit": 0.04}}, "adiabatic_electron_affinity": {"eV": {"ωB97M-V": 2.07, "PBE0-D3(BJ)": 1.84, "r²SCAN-D4": 1.71, "B2GP-PLYP-D3(BJ)": 1.76}, "agreement": "They agree on its sign, and span 0.36 eV (17% of ωB97M-V's).", "of_which_eV": {"zero-point": 0.05, "spin–orbit": 0.03}}, "anion's_vertical_detachment_energy": {"eV": {"ωB97M-V": 2.31, "PBE0-D3(BJ)": 2.08, "r²SCAN-D4": 1.91, "B2GP-PLYP-D3(BJ)": 1.96}, "agreement": "They agree on its sign, and span 0.40 eV (17% of ωB97M-V's).", "of_which_eV": {"spin–orbit": 0.04}}, "the_ion's_relaxation_from_the_neutral's_structure_in_ωB97M-V_eV": -0.25, "the_extra_electron's_orbital_in_the_relaxed_anion_in_ωB97M-V": {"percent_on": {"Ta 5d": 71, "Cl 3p": 22, "beyond the free atoms' filled and partly filled shells": 7}, "rms_radius_Å": 1.7, "without_that_electron_it_is_a": "singlet"}}, "breaking": {"a_threshold_is": "The least energy that an electron has to bring, for two parts at rest in their lowest forms. An ion can appear later than that, since no barrier or rate of breaking is calculated, and attachment happens only at the molecule's resonances, which aren't calculated either. A negative threshold means that the step gives out energy. To break a bond into neutrals or an ion pair, an electron usually has to excite the molecule first, which can take several eV more than the energy given. Only the breaks that are listed were calculated, and another, such as one within a ligand or the loss of H2 or HX, may need less.", "breaks": [{"parts": [{"species": "TaCl3(NiPr2)", "name": "trichloro(diisopropylamido)tantalum", "spins": {"TaCl3(NiPr2)": "doublet", "TaCl3(NiPr2)⁺": "singlet", "TaCl3(NiPr2)⁻": "singlet"}, "in_ωB97M-V_eV": {"adiabatic ionisation energy": 6.28, "adiabatic electron affinity": 1.12}}, {"species": "Cl", "name": "chlorine atom", "spins": {"Cl": "doublet", "Cl⁺": "triplet", "Cl⁻": "singlet"}, "in_ωB97M-V_eV": {"adiabatic ionisation energy": 12.99, "adiabatic electron affinity": 3.59}}], "thresholds": [{"bond dissociation energy at 0 K": "TaCl4(NiPr2) → TaCl3(NiPr2) + Cl", "eV": {"ωB97M-V": 3.59, "PBE0-D3(BJ)": 3.66, "r²SCAN-D4": 3.77, "B2GP-PLYP-D3(BJ)": 3.79}, "agreement": "They agree on its sign, and span 0.20 eV (6% of ωB97M-V's).", "of_which_eV": {"zero-point": -0.06, "spin–orbit": -0.06}}, {"dissociative ionisation": "e⁻ + TaCl4(NiPr2) → TaCl3(NiPr2)⁺ + Cl + 2 e⁻", "eV": {"ωB97M-V": 9.87, "PBE0-D3(BJ)": 9.82, "r²SCAN-D4": 9.85, "B2GP-PLYP-D3(BJ)": 9.82}, "agreement": "They agree on its sign, and span 0.05 eV (1% of ωB97M-V's).", "of_which_eV": {"zero-point": -0.04, "spin–orbit": -0.05}, "dissociation_energy_of_TaCl4(NiPr2)⁺_into_these_in_ωB97M-V_eV": 1.63}, {"dissociative ionisation": "e⁻ + TaCl4(NiPr2) → TaCl3(NiPr2) + Cl⁺ + 2 e⁻", "eV": {"ωB97M-V": 16.57, "PBE0-D3(BJ)": 16.63, "r²SCAN-D4": 16.79, "B2GP-PLYP-D3(BJ)": 16.67}, "agreement": "They agree on its sign, and span 0.22 eV (1% of ωB97M-V's).", "of_which_eV": {"zero-point": -0.06, "spin–orbit": -0.03}, "dissociation_energy_of_TaCl4(NiPr2)⁺_into_these_in_ωB97M-V_eV": 8.33}, {"dissociative attachment": "e⁻ + TaCl4(NiPr2) → TaCl3(NiPr2)⁻ + Cl", "eV": {"ωB97M-V": 2.47, "PBE0-D3(BJ)": 2.69, "r²SCAN-D4": 2.77, "B2GP-PLYP-D3(BJ)": 2.82}, "agreement": "They agree on its sign, and span 0.35 eV (14% of ωB97M-V's).", "of_which_eV": {"zero-point": -0.11, "spin–orbit": -0.11}, "dissociation_energy_of_TaCl4(NiPr2)⁻_into_these_in_ωB97M-V_eV": 4.54}, {"dissociative attachment": "e⁻ + TaCl4(NiPr2) → TaCl3(NiPr2) + Cl⁻", "eV": {"ωB97M-V": 0.0, "PBE0-D3(BJ)": 0.14, "r²SCAN-D4": 0.2, "B2GP-PLYP-D3(BJ)": 0.28}, "agreement": "They leave its sign open, as one is within 0.05 eV of zero, and span 0.28 eV.", "of_which_eV": {"zero-point": -0.06, "spin–orbit": -0.02}, "dissociation_energy_of_TaCl4(NiPr2)⁻_into_these_in_ωB97M-V_eV": 2.07}, {"ion pair": "e⁻ + TaCl4(NiPr2) → TaCl3(NiPr2)⁺ + Cl⁻ + e⁻", "eV": {"ωB97M-V": 6.28, "PBE0-D3(BJ)": 6.3, "r²SCAN-D4": 6.28, "B2GP-PLYP-D3(BJ)": 6.31}, "agreement": "They agree on its sign, and span 0.03 eV (0% of ωB97M-V's).", "of_which_eV": {"zero-point": -0.04, "spin–orbit": -0.01}}]}, {"parts": [{"species": "TaCl4", "name": "tantalum tetrachloride", "spins": {"TaCl4": "doublet", "TaCl4⁺": "singlet", "TaCl4⁻": "triplet"}, "in_ωB97M-V_eV": {"adiabatic ionisation energy": 7.26, "adiabatic electron affinity": 1.92}}, {"species": "NiPr2", "name": "diisopropylaminyl radical", "spins": {"NiPr2": "doublet", "NiPr2⁺": "singlet", "NiPr2⁻": "singlet"}, "in_ωB97M-V_eV": {"adiabatic ionisation energy, to NiPr2⁺ (rearranged)": 4.59, "adiabatic electron affinity": 0.74}, "notes": ["NiPr2⁺ has 1 stretched or broken C–H bond (1.97 Å) and 1 new N–H contact at a bonding distance (1.02 Å).", "In the search's def2-SVP, the lowest form with the neutral's bonds is a triplet 3.8 eV higher, which may not be a minimum."]}], "thresholds": [{"bond dissociation energy at 0 K": "TaCl4(NiPr2) → TaCl4 + NiPr2", "eV": {"ωB97M-V": 3.2, "PBE0-D3(BJ)": 3.22, "r²SCAN-D4": 3.14, "B2GP-PLYP-D3(BJ)": 3.58}, "agreement": "They agree on its sign, and span 0.44 eV (14% of ωB97M-V's).", "of_which_eV": {"zero-point": -0.12, "spin–orbit": 0.02}}, {"dissociative ionisation": "e⁻ + TaCl4(NiPr2) → TaCl4⁺ + NiPr2 + 2 e⁻", "eV": {"ωB97M-V": 10.45, "PBE0-D3(BJ)": 10.35, "r²SCAN-D4": 10.16, "B2GP-PLYP-D3(BJ)": 10.6}, "agreement": "They agree on its sign, and span 0.44 eV (4% of ωB97M-V's).", "of_which_eV": {"zero-point": -0.1, "spin–orbit": 0.04}, "dissociation_energy_of_TaCl4(NiPr2)⁺_into_these_in_ωB97M-V_eV": 2.21}, {"dissociative ionisation": "e⁻ + TaCl4(NiPr2) → TaCl4 + NiPr2⁺ (rearranged) + 2 e⁻", "eV": {"ωB97M-V": 7.79, "PBE0-D3(BJ)": 7.86, "r²SCAN-D4": 7.88, "B2GP-PLYP-D3(BJ)": 8.16}, "agreement": "They agree on its sign, and span 0.37 eV (5% of ωB97M-V's).", "of_which_eV": {"zero-point": -0.04, "spin–orbit": 0.02}, "dissociation_energy_of_TaCl4(NiPr2)⁺_into_these_in_ωB97M-V_eV": -0.45}, {"dissociative attachment": "e⁻ + TaCl4(NiPr2) → TaCl4⁻ + NiPr2", "eV": {"ωB97M-V": 1.27, "PBE0-D3(BJ)": 1.43, "r²SCAN-D4": 1.44, "B2GP-PLYP-D3(BJ)": 1.83}, "agreement": "They agree on its sign, and span 0.56 eV (44% of ωB97M-V's).", "of_which_eV": {"zero-point": -0.15, "spin–orbit": 0.0}, "dissociation_energy_of_TaCl4(NiPr2)⁻_into_these_in_ωB97M-V_eV": 3.35}, {"dissociative attachment": "e⁻ + TaCl4(NiPr2) → TaCl4 + NiPr2⁻", "eV": {"ωB97M-V": 2.46, "PBE0-D3(BJ)": 2.58, "r²SCAN-D4": 2.48, "B2GP-PLYP-D3(BJ)": 2.84}, "agreement": "They agree on its sign, and span 0.38 eV (15% of ωB97M-V's).", "of_which_eV": {"zero-point": -0.22, "spin–orbit": 0.02}, "dissociation_energy_of_TaCl4(NiPr2)⁻_into_these_in_ωB97M-V_eV": 4.53}, {"ion pair": "e⁻ + TaCl4(NiPr2) → TaCl4⁻ + NiPr2⁺ (rearranged) + e⁻", "eV": {"ωB97M-V": 5.87, "PBE0-D3(BJ)": 6.07, "r²SCAN-D4": 6.18, "B2GP-PLYP-D3(BJ)": 6.42}, "agreement": "They agree on its sign, and span 0.55 eV (9% of ωB97M-V's).", "of_which_eV": {"zero-point": -0.07, "spin–orbit": 0.0}}]}], "notes": ["In ωB97M-V the lowest dissociative ionisation here is e⁻ + TaCl4(NiPr2) → TaCl4 + NiPr2⁺ (rearranged) + 2 e⁻, at 7.79 eV. It's the lowest in the other methods too.", "Of the thresholds given, the lowest whose ion keeps its own bonds is e⁻ + TaCl4(NiPr2) → TaCl3(NiPr2)⁺ + Cl + 2 e⁻, at 9.87 eV.", "In ωB97M-V the form found of TaCl4(NiPr2)⁺ lies 0.45 eV above TaCl4 and NiPr2⁺ (rearranged), so it's at best metastable, and a loose complex of those would be lower.", "In ωB97M-V the lowest dissociative attachment here is e⁻ + TaCl4(NiPr2) → TaCl3(NiPr2) + Cl⁻, at 0.00 eV. It's the lowest in the other methods too."]}, "structures": [{"species": "TaCl4(NiPr2)", "spin": "singlet", "in_ωB97X-D3(BJ)": {"parts": [{"part": "Ta", "count": 1, "Hirshfeld_charge_e": 0.62}, {"part": "Cl", "count": 2, "distances_Å": {"Ta–Cl": 2.355}, "Hirshfeld_charge_e": -0.22}, {"part": "Cl", "count": 1, "distances_Å": {"Ta–Cl": 2.287}, "Hirshfeld_charge_e": -0.12}, {"part": "Cl", "count": 1, "distances_Å": {"Ta–Cl": 2.324}, "Hirshfeld_charge_e": -0.17}, {"part": "NiPr2", "count": 1, "distances_Å": {"Ta–N": 1.893}, "Hirshfeld_charge_e": 0.11}], "angles_degrees": {"Cl–Ta–Cl": [87, 89, 128, 170], "Cl–Ta–N": [95, 112, 120]}, "zero_point_energy_eV": 5.503, "atoms_Å": "Ta 0.000 0.000 0.000; Cl 1.994 1.213 0.314; Cl 0.351 0.076 -2.259; Cl -1.036 1.595 1.335; Cl -2.152 -0.851 -0.422; C 2.041 -1.550 2.854; C 0.639 -1.458 2.255; C -0.367 -2.430 2.869; N 0.667 -1.591 0.779; C 1.212 -2.830 0.189; C 2.549 -2.551 -0.497; C 0.197 -3.481 -0.749; H 2.468 -2.556 2.718; H 2.710 -0.813 2.387; H 1.998 -1.348 3.934; H 0.272 -0.434 2.467; H -0.441 -2.262 3.954; H -0.059 -3.475 2.710; H -1.363 -2.288 2.423; H 1.387 -3.519 1.030; H 2.413 -1.881 -1.359; H 3.258 -2.074 0.195; H 2.991 -3.492 -0.861; H -0.760 -3.654 -0.238; H 0.002 -2.846 -1.627; H 0.588 -4.446 -1.107"}}, {"species": "TaCl4(NiPr2)⁺", "spin": "doublet", "⟨S²⟩_in_ωB97M-V": 0.76, "starts_relaxed": {"by the learned potential": 29, "by DFT": 3}, "in_ωB97X-D3(BJ)": {"parts": [{"part": "Ta", "count": 1, "Hirshfeld_charge_e": 0.65, "Hirshfeld_spin": -0.01}, {"part": "Cl", "count": 2, "distances_Å": {"Ta–Cl": 2.296}, "Hirshfeld_charge_e": -0.08, "Hirshfeld_spin": 0.06}, {"part": "Cl", "count": 2, "distances_Å": {"Ta–Cl": 2.226}, "Hirshfeld_charge_e": 0.0, "Hirshfeld_spin": 0.0}, {"part": "NiPr2", "count": 1, "distances_Å": {"Ta–N": 2.167}, "Hirshfeld_charge_e": 0.51, "Hirshfeld_spin": 0.9}], "angles_degrees": {"Cl–Ta–Cl": [97, 103, 157], "Cl–Ta–N": [78, 79, 128]}, "zero_point_energy_eV": 5.494, "atoms_Å": "Ta 0.000 0.000 0.000; Cl 1.186 -1.951 -0.241; Cl 0.688 0.484 2.061; Cl -1.843 1.370 -0.014; Cl 1.293 1.273 -1.289; C -2.260 -3.647 0.089; C -2.310 -2.141 0.384; C -1.833 -1.820 1.796; N -1.558 -1.377 -0.610; C -1.885 -1.557 -2.024; C -0.995 -0.689 -2.906; C -3.377 -1.305 -2.289; H -1.219 -4.004 0.071; H -2.792 -4.178 0.891; H -2.746 -3.907 -0.861; H -3.355 -1.794 0.282; H -2.467 -2.343 2.525; H -0.801 -2.165 1.969; H -1.923 -0.748 2.030; H -1.661 -2.618 -2.238; H 0.074 -0.906 -2.757; H -1.205 -0.906 -3.963; H -1.193 0.385 -2.759; H -3.560 -1.403 -3.368; H -3.658 -0.286 -1.983; H -4.025 -2.028 -1.775"}}, {"species": "TaCl4(NiPr2)⁻", "spin": "doublet", "⟨S²⟩_in_ωB97M-V": 0.75, "starts_relaxed": {"by the learned potential": 29, "by DFT": 3}, "in_ωB97X-D3(BJ)": {"parts": [{"part": "Ta", "count": 1, "Hirshfeld_charge_e": 0.46, "Hirshfeld_spin": 0.78}, {"part": "Cl", "count": 2, "distances_Å": {"Ta–Cl": 2.445}, "Hirshfeld_charge_e": -0.35, "Hirshfeld_spin": 0.06}, {"part": "Cl", "count": 1, "distances_Å": {"Ta–Cl": 2.356}, "Hirshfeld_charge_e": -0.27, "Hirshfeld_spin": 0.06}, {"part": "Cl", "count": 1, "distances_Å": {"Ta–Cl": 2.393}, "Hirshfeld_charge_e": -0.31, "Hirshfeld_spin": 0.04}, {"part": "NiPr2", "count": 1, "distances_Å": {"Ta–N": 1.934}, "Hirshfeld_charge_e": -0.18, "Hirshfeld_spin": 0.01}], "angles_degrees": {"Cl–Ta–Cl": [87, 89, 123, 172], "Cl–Ta–N": [94, 112, 124]}, "zero_point_energy_eV": 5.455, "atoms_Å": "Ta 0.000 0.000 0.000; Cl 2.172 1.123 0.058; Cl 0.054 0.102 -2.354; Cl -0.826 1.778 1.371; Cl -2.301 -0.820 -0.127; C 1.945 -1.584 2.824; C 0.578 -1.579 2.135; C -0.395 -2.618 2.700; N 0.697 -1.671 0.681; C 1.252 -2.870 0.064; C 2.523 -2.529 -0.720; C 0.204 -3.555 -0.817; H 2.455 -2.551 2.678; H 2.576 -0.786 2.403; H 1.837 -1.420 3.909; H 0.126 -0.583 2.344; H -0.540 -2.469 3.782; H -0.009 -3.640 2.548; H -1.367 -2.529 2.194; H 1.527 -3.567 0.875; H 2.290 -1.828 -1.537; H 3.261 -2.037 -0.069; H 2.971 -3.439 -1.153; H -0.700 -3.790 -0.235; H -0.101 -2.885 -1.636; H 0.606 -4.485 -1.253"}}], "notes_on_the_results": {"doubts": ["The triplet of TaCl3(NiPr2)⁻ lies too close to its singlet to be sure of its spin.", "In ωB97M-V, TaCl3(NiPr2)⁻ is a mixture of spins (⟨S²⟩ is 0.38, against 0.00 for a pure singlet), and no energy is corrected for that.", "The singlet of TaCl4⁻ lies too close to its triplet to be sure of its spin."]}, "run_times": ["ωB97X-D3(BJ) relaxations of a neutral species, with its vibrations, and its single points in four functionals and with spin–orbit coupling, and its ions at that structure, its Hartree–Fock orbitals and its dipole in small fields, in PySCF, 2 runs (25 to 26 atoms): 2,409 to 4,770 s each on 16 vCPUs (AMD EPYC).", "search over the ions' shapes, conformers and spins, with the learned potential OrbMol-v2, 4 runs (5 to 26 atoms): 27 to 314 s each on 4 vCPUs (AMD EPYC).", "ωB97X-D3(BJ) relaxations of a cation, with its vibrations, and its single points in four functionals and with spin–orbit coupling, in PySCF, 2 runs (25 to 26 atoms): 1,936 to 5,205 s each on 16 vCPUs (AMD EPYC, Intel Xeon).", "ωB97X-D3(BJ) relaxations of an anion, with its vibrations, and its single points in four functionals and with spin–orbit coupling, in PySCF, 2 runs (25 to 26 atoms): 6,175 to 6,851 s each on 16 vCPUs (AMD EPYC, Intel Xeon).", "search over shapes, conformers and spins, with the learned potential OrbMol-v2 (25 atoms): 123 s on 4 vCPUs (AMD EPYC).", "ωB97X-D3(BJ) relaxations of a neutral species, with its vibrations, and its single points in four functionals and with spin–orbit coupling, and its ions at that structure, its Hartree–Fock orbitals and its dipole in small fields, in PySCF (1 atoms): 20 s on 4 vCPUs (AMD EPYC).", "ωB97X-D3(BJ) relaxations of a cation, with its vibrations, and its single points in four functionals and with spin–orbit coupling, in PySCF (1 atoms): 14 s on 4 vCPUs (AMD EPYC).", "ωB97X-D3(BJ) relaxations of an anion, with its vibrations, and its single points in four functionals and with spin–orbit coupling, in PySCF (1 atoms): 13 s on 4 vCPUs (AMD EPYC).", "ωB97X-D3(BJ) relaxations of a neutral species, with its vibrations, and its single points in four functionals and with spin–orbit coupling, and its ions at that structure, its Hartree–Fock orbitals and its dipole in small fields, in PySCF, 2 runs (5 to 21 atoms): 790 to 1,342 s each on 8 vCPUs (AMD EPYC).", "ωB97X-D3(BJ) relaxations of a cation, with its vibrations, and its single points in four functionals and with spin–orbit coupling, in PySCF, 2 runs (5 to 21 atoms): 286 to 975 s each on 8 vCPUs (AMD EPYC, Intel Xeon).", "ωB97X-D3(BJ) relaxations of an anion, with its vibrations, and its single points in four functionals and with spin–orbit coupling, in PySCF, 2 runs (5 to 21 atoms): 511 to 1,325 s each on 8 vCPUs (AMD EPYC)."]}